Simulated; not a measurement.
{"material": "A free film of monoclinic (P2₁/c) HfO2 with (110) faces, 8 layers of cations thick, at its crystal's own lattice, with 4 × (H2O taken up) on each face of the cell", "series": ["A free film of monoclinic (P2₁/c) HfO2 with (110) faces, 8 layers of cations thick, at its crystal's own lattice, with both faces ended alike. What changes is the ending.", "A free film of HfO2 with faces that come from the fluorite cube's {110}, 8 layers of cations thick, at its crystal's own lattice, with 4 × (H2O taken up) on each face of the cell. What changes is the phase and its face.", "A free film of monoclinic (P2₁/c) HfO2 with (110) faces, 8 layers of cations thick, at its crystal's own lattice, with n × (H2O taken up) on each face of the cell. What changes is the number n.", "A free film of a compound in the phase monoclinic (P2₁/c) with (110) faces, 8 layers of cations thick, at its crystal's own lattice, with 4 × (H2O taken up) on each face of the cell. What changes is the compound."], "method": "Plane-wave PAW DFT in VASP 6.6.1, with static nuclei and a 600 eV cutoff, on a neutral periodic film of Hf16O40H16 with 14 Å of vacuum and a dipole correction. It was cut from the crystal's r²SCAN+rVV10 structure (indexed on a cell of 5.087, 5.183 and 5.249 Å at 90.0°, 99.3° and 90.0°), with a face of 5.249 × 7.262 Å at 96.5°. Energies are on a 2×1 k-mesh that is shifted off Γ. Levels are on a 2×2 one with Γ, which can miss a band's edge, and so are HSE06's energies, as differences from r²SCAN+rVV10's. One-shot HSE06 is HSE06's energy and levels on r²SCAN+rVV10's orbitals, without self-consistency. There is no vibrational energy, substrate or electrode. The learned potential PET-MAD, with an electrostatic term of ours, relaxed 1158 arrangements of a face on 2 cuts of the crystal, with the inside held, and then 64 whole films. With its steps, r²SCAN+rVV10 relaxed 3 structures, and this is the lowest that keeps the phase. The others ended +0.07 and +0.12 eV from it. No larger cell was searched, and no other phase unless the film fell into it. Every atom was free, with no symmetry. The other functionals' values are single points on that structure and on its crystal's. By our own marks, a film keeps its phase if at most a twentieth of its middle layers' bonds break, as few are new, and as vectors they lie within 0.42 Å of the crystal's on average. A bond that moves by over 1.2 Å counts as broken.", "known_errors": ["r²SCAN+rVV10's adsorption energies of water, with no vibrations, against 10 heats measured on oxides' powders: 39% off on average (our mark is 25%), and 10 are too large in size; the changes between them are 59% off (mark 50%), and 26 of 33 go the right way. This missed our marks.", "r²SCAN+rVV10's adsorption energies of water and ammonia, with no vibrations, against 6 from thermal desorption off single faces of TiO2 and MgO: 24% off on average (our mark is 25%), and 5 are too large in size; the changes between them are 40% off (mark 50%), and 6 of 6 go the right way. This met our marks.", "r²SCAN+rVV10's surface energies with water, against 7 measured on powders: 62% off on average (our mark is 25%), and 0 are too large in size; the changes between them are 92% off (mark 50%), and 13 of 17 go the right way. This missed our marks.", "The crystals' ionisation energies in HSE06, one-shot or self-consistent, against 9 from photoemission on oxides and GaN: 7% off on average (our mark is 10%), and 3 are too large in size; the changes between them are 71% off (mark 50%), and 24 of 27 go the right way. This missed our marks.", "A search with twice the effort, from another seed, found a lower form, by over 0.02 J/m², in 3 of 34 films with an ending or moved ions that keep their phase. The largest gain was 0.09 J/m², or 8% of their mean surface energy.", "The records give the forms so found, but a film with no such start may have missed as much.", "With hydrogen on the faces, the levels depend on which of several nearly tied arrangements is lowest. In 33 of our first 94 watered films with several forms, those within 0.1 eV of each other differed by over 0.5 eV in the vacuum's step, and by up to 1.9 eV, or 30% of an ionisation energy.", "In PBEsol, Quantum ESPRESSO's energies for each area differ from VASP's by 1.1% on average, in 82 of our bare films.", "On average over the 348 of our bare HfO2 films that had both, one-shot HSE06 differs from self-consistent HSE06 by 0.3% in the energy for each area, +0.05 eV (+0.6%) in the ionisation energy and +0.13 eV (+2.5%) in the gap.", "Another code, our DFT code, with its own PAW files, puts the polar, antipolar and tetragonal crystals' r²SCAN+rVV10 energies over the monoclinic's within 2.1 meV per cation of VASP's, and within 3.5%."], "doubts": ["Some of these results are doubtful; see the notes after them."], "thickness_at_the_crystal's_density_nm": 1.44, "r²SCAN+rVV10_phase": "Of the 78 bonds that its middle has as cut, it has broken 0, and it has made 0 new. As vectors they lie 0.03 Å from the crystal's. The coordination there is 6.8. So it keeps its phase.", "energies": {"about": "The film's energy over that of its crystal and the gases, for the area of its two faces, so it's their mean. The cell takes up 8 H2O, as free molecules at 0 K.", "surface_energy_J_per_m2": {"r²SCAN+rVV10": -0.656, "r²SCAN": -0.645, "PBEsol": -0.719, "LDA": -1.155, "one-shot HSE06": -0.469}, "the_compound's_usual_phase": "monoclinic (P2₁/c)", "the_film's_energy_over_that_phase's_crystal_and_the_gases_meV_per_cation": {"r²SCAN+rVV10": -193.7, "r²SCAN": -190.5, "PBEsol": -212.4, "LDA": -341.1, "one-shot HSE06": -138.5}, "coverage": "10.56 × (H2O taken up) per nm²", "energy_of_the_change_from_the_bare_film_eV": {"for": "each (H2O taken up)", "r²SCAN+rVV10": -1.511, "r²SCAN": -1.364, "PBEsol": -1.329, "LDA": -1.698, "one-shot HSE06": -1.173, "methods_agree_on_the_sign": "yes"}}, "r²SCAN+rVV10_stress": {"about": "The film's stress beyond its crystal's, as the mean of its two faces. It's positive where a face would shrink, and x is along the cell's first axis.", "surface_stress_N_per_m": {"xx": 0.28, "yy": 0.13, "xy": 0.5}}, "levels_eV": {"the_top's_vacuum_over_the_bottom's": {"r²SCAN+rVV10": -0.01, "r²SCAN": -0.01, "PBEsol": -0.01, "LDA": -0.01}, "about_the_edges": "Against the vacuum beside each face. The film's own edges are its last filled and first empty levels, wherever in the film they lie. The crystal's edges are those of the bulk, placed by the mean potential at the middle layers' cations, so they leave out surface states and confinement.", "the_film's_own_edges": {"r²SCAN+rVV10": {"top": {"ionisation_energy": 6.71, "electron_affinity": 1.95}, "bottom": {"ionisation_energy": 6.73, "electron_affinity": 1.97}, "gap": 4.76}, "one-shot HSE06": {"top": {"ionisation_energy": 7.46, "electron_affinity": 1.49}, "bottom": {"ionisation_energy": 7.47, "electron_affinity": 1.5}, "gap": 5.97}}, "the_crystal's_edges": {"r²SCAN+rVV10": {"top": {"ionisation_energy": 6.68, "electron_affinity": 2.12}, "bottom": {"ionisation_energy": 6.69, "electron_affinity": 2.13}, "gap": 4.56}, "one-shot HSE06": {"top": {"ionisation_energy": 7.41, "electron_affinity": 1.66}, "bottom": {"ionisation_energy": 7.42, "electron_affinity": 1.67}, "gap": 5.75}}, "change_in_the_crystal's_ionisation_energy_from_the_bare_film_as_the_faces'_mean": {"r²SCAN+rVV10": 0.49, "one-shot HSE06": 0.49, "methods_agree_on_the_sign": "yes"}}, "r²SCAN+rVV10_structure": {"about": "Coordinations are Hoppe's effective ones, with their weighted bond lengths. An anion's charge is Bader's, with its hydrogens'. A face's anions are those down to 1.2 Å under its outer layer of cations.", "space_group_within_0.05_A": "P-1", "its_cut_leaves_two_like_faces": true, "the_crystal": {"coordination": 6.8, "bond_A": 2.125, "bader_charge_e": 2.65, "anions": ["4 O on 3 cations at 2.08 Å, -1.30 e", "4 O on 4 cations at 2.19 Å, -1.35 e"]}, "layers_of_cations_from_the_top": {"coordination": [6.7, 6.8, 6.7, 6.8, 6.8, 6.7, 6.8, 6.7], "bond_A": [2.122, 2.124, 2.126, 2.126, 2.126, 2.126, 2.124, 2.122], "bader_charge_e": [2.67, 2.66, 2.66, 2.66, 2.66, 2.66, 2.66, 2.67]}, "spacings_between_them_A": [1.537, 2.073, 1.527, 2.087, 1.527, 2.073, 1.536], "their_changes_from_the_crystal's_percent": [2.2, -1.4, 1.5, -0.7, 1.5, -1.4, 2.2], "each_face's_anions_and_any_foreign_ones_inside": {"top": ["3 O on 3 cations at 2.07 Å, -1.29 e", "2 OH on 1 cation at 2.13 Å, -0.69 e", "1 OH on 2 cations at 2.15 Å, -0.69 e", "1 OH on 3 cations at 2.24 Å, -0.70 e", "1 OH2 on 0 cations, +0.00 e", "1 OH2 on 1 cation at 2.20 Å, -0.01 e"], "bottom": ["3 O on 3 cations at 2.07 Å, -1.29 e", "2 OH on 1 cation at 2.13 Å, -0.69 e", "1 OH on 2 cations at 2.15 Å, -0.69 e", "1 OH on 3 cations at 2.24 Å, -0.70 e", "1 OH2 on 0 cations, +0.00 e", "1 OH2 on 1 cation at 2.20 Å, -0.01 e"]}, "cell_A": [[5.249, 0.0, 0.0], [-0.822, 7.215, 0.0], [0.0, 0.0, 31.6]], "fractional_positions": {"O": "0.6578 0.5781 0.7781; 0.1263 0.8193 0.7557; 0.2977 0.1824 0.7504; 0.7931 0.2147 0.7502; 0.3822 0.5161 0.7086; 0.5524 0.8928 0.7022; 0.9010 0.5322 0.6989; 0.0499 0.0113 0.6809; 0.7290 0.2390 0.6625; 0.2515 0.3428 0.6417; 0.3991 0.7376 0.6368; 0.8974 0.7316 0.6354; 0.4676 0.0364 0.5924; 0.9701 0.0490 0.5906; 0.6212 0.4311 0.5882; 0.1353 0.5294 0.5663; 0.8189 0.7637 0.5474; 0.3334 0.8593 0.5263; 0.9814 0.2454 0.5235; 0.4820 0.2548 0.5217; 0.5502 0.5534 0.4783; 0.0508 0.5628 0.4765; 0.6988 0.9489 0.4737; 0.2133 0.0445 0.4526; 0.8969 0.2788 0.4337; 0.4109 0.3771 0.4117; 0.0621 0.7592 0.4094; 0.5646 0.7717 0.4076; 0.1349 0.0766 0.3646; 0.6332 0.0705 0.3632; 0.7807 0.4654 0.3583; 0.3032 0.5692 0.3375; 0.9823 0.7969 0.3191; 0.1311 0.2760 0.3011; 0.4799 0.9152 0.2978; 0.6500 0.2920 0.2913; 0.2390 0.5934 0.2497; 0.7345 0.6258 0.2495; 0.9059 0.9889 0.2442; 0.3742 0.2304 0.2219", "H": "0.2313 0.7595 0.7754; 0.8645 0.1625 0.7750; 0.7259 0.4596 0.7743; 0.8026 0.6687 0.7703; 0.2415 0.0477 0.7555; 0.4926 0.2004 0.7510; 0.4888 0.5425 0.7349; 0.6198 0.9743 0.7249; 0.4124 0.8337 0.2751; 0.5434 0.2657 0.2651; 0.5396 0.6078 0.2490; 0.7907 0.7605 0.2445; 0.2295 0.1398 0.2297; 0.3061 0.3489 0.2257; 0.1677 0.6457 0.2250; 0.8008 0.0487 0.2246", "Hf": "0.0660 0.2863 0.6996; 0.1625 0.7591 0.6915; 0.6191 0.4976 0.6513; 0.7076 0.9719 0.6426; 0.1641 0.8009 0.5839; 0.2540 0.2773 0.5788; 0.6985 0.0178 0.5359; 0.7867 0.4906 0.5301; 0.2454 0.3177 0.4699; 0.3337 0.7904 0.4640; 0.7782 0.5309 0.4212; 0.8681 0.0072 0.4161; 0.3247 0.8363 0.3574; 0.4131 0.3106 0.3487; 0.8698 0.0490 0.3085; 0.9661 0.5219 0.3004"}}, "notes_on_the_results": {"doubts": ["Some of its molecules are on no cation, and can turn at little cost, so its levels and the vacuum's step are those of just one of many nearly tied arrangements."]}, "run_times": ["a crystal's r²SCAN+rVV10 relaxation in VASP, with steps from PET-MAD (12 atoms): 473 s on 16 vCPUs (AMD EPYC).", "a search of the faces with the learned potential PET-MAD, 7 runs (48 to 72 atoms): 143 to 938 s each on 16 vCPUs (AMD EPYC, Intel Xeon).", "a film's r²SCAN+rVV10 relaxation in VASP, with steps from PET-MAD, 4 runs (48 to 72 atoms): 497 to 785 s each on 16 vCPUs (AMD EPYC).", "relaxations with the learned potential PET-MAD, 4 runs (48 to 72 atoms): 19 to 50 s each on 8 vCPUs (AMD EPYC).", "a film's single points in VASP, in r²SCAN+rVV10, r²SCAN, PBEsol and the LDA, with Bader's charges by critic2, 2 runs (48 to 72 atoms): 885 to 893 s each on 16 vCPUs (AMD EPYC).", "a film's one-shot HSE06 single point in VASP, after one in r²SCAN+rVV10, 2 runs (48 to 72 atoms): 683 to 1,254 s each on 16 vCPUs (AMD EPYC, Intel Xeon).", "a crystal's single points in VASP, in r²SCAN+rVV10, r²SCAN, PBEsol and the LDA, with Bader's charges by critic2 (12 atoms): 161 s on 8 vCPUs (AMD EPYC).", "a crystal's one-shot HSE06 single point in VASP, after one in r²SCAN+rVV10, 2 runs (12 atoms): 135 to 168 s each on 8 vCPUs (AMD EPYC).", "a crystal's single points in VASP, in r²SCAN+rVV10, r²SCAN, PBEsol and the LDA, with Bader's charges by critic2 (12 atoms): 176 s on 16 vCPUs (AMD EPYC).", "a film's HSE06 single point in VASP, after one in r²SCAN+rVV10 (48 atoms): 2,405 s on 32 vCPUs (Intel Xeon).", "a crystal's HSE06 single point in VASP, after one in r²SCAN+rVV10 (12 atoms): 1,142 s on 32 vCPUs (AMD EPYC).", "a molecule's r²SCAN+rVV10 relaxation in VASP, and its single points in the other functionals (3 atoms): 457 s on 16 vCPUs (AMD EPYC)."]}